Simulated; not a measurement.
{"formula": "In2AlAs3", "space_group": "I-4m2", "property": "point defect", "of": {"defect": "interstitial As"}, "method": {"name": "r²SCAN+rVV10 supercell at one k-point, searched from several starting structures in PBEsol, corrected for its size, and set against HSE06's band edges", "program": "VASP 6.6.1, with our DFT code for the band edges and the permittivity, and pydefect 0.10.1 for the correction"}, "notes": ["Charges from +3 to −3 were calculated, in a supercell of 54 atoms whose images lie 12.6 Å apart. There, at one mean-value k-point, away from Γ, VASP relaxed 24 defect structures with PBEsol, and then, with r²SCAN+rVV10, the best at each charge that the defect held. A relaxation stops, often at its first step in the second functional, once it is predicted to gain under 4 meV more in the first or 8 meV in the second, and that gain is counted. One that runs out of steps may have up to 50 meV left. The size correction (after Kumagai and Oba) uses a static permittivity of 12.9 to 13.2 by axis."], "caution": "Some of these results are doubtful; see the notes after them.", "structure": {"cell": {"a": 4.196, "c": 17.837}, "sites": [["In", "4e", 0, 0, 0.3374], ["Al", "2a", 0, 0, 0], ["As", "2c", 0, 0.5, 0.25], ["As", "4f", 0, 0.5, 0.5742]], "relaxed_in": "r²SCAN+rVV10", "starting_structure": "a calculated one, made by putting other elements into a structure from the Materials Project or the Crystallography Open Database and relaxing it with the learned potential PET-OMat"}, "values": {"host_band_gap_eV": 1.12, "stable_charges": [2, 1, 0], "transition_levels": [{"charges": "+2/+1", "above_valence_band_eV": 0.1, "below_conduction_band_eV": 1.02}, {"charges": "+1/0", "above_valence_band_eV": 0.45, "below_conduction_band_eV": 0.67}], "formation_energy_with_fermi_level_at_valence_band_top_eV": {"+3": 2.4, "+2": 2.27, "+1": 2.37, "0": 2.82, "-1": 4.01, "-2": 5.77}, "formation_energy_with_fermi_level_in_mid_gap_eV": 2.82, "growth_for_these_energies": {"favours_the_defect": "most", "chemical_potentials_from_elements_at_0_K_eV": {"As": 0.0}, "in_equilibrium_with": ["the phases into which the crystal would decompose, in its place", "elemental As"]}, "opposite_growth": {"chemical_potentials_from_elements_at_0_K_eV": {"As": -0.72}, "in_equilibrium_with": ["the phases into which the crystal would decompose, in its place", "elemental In", "solid InAs from the Materials Project"], "adds_to_formation_energy_eV": 0.72}, "unpaired_electrons": {"+2": 1, "+1": 0, "0": 1}, "capture_of_a_carrier": {"charge_before": 1, "captures": "electron", "zero_phonon_line_eV": 0.67, "relaxation_energy_eV": 1.25, "mean_phonon_energy_meV": 9, "huang_rhys_factor": 135.6, "classical_barrier_to_nonradiative_capture_eV": 0.07, "emission_peak_if_radiative_eV": null, "emission_width_at_300_K_eV": null}}, "ground_state": {"method": "r²SCAN+rVV10", "program": "our DFT code", "energy_above_hull_meV_per_atom": 13, "magnetic_order": "none"}, "notes_on_the_results": {"notes": ["Aligned by the mean electrostatic potential, HSE06's valence-band top lies 0.17 eV below r²SCAN+rVV10's, and its conduction-band bottom 0.12 eV above r²SCAN+rVV10's, whose gap is 0.83 eV with the supercell's settings. Unless it is said below, a deep level stays put while those edges move, so its depth changes by that edge's shift.", "No negative state was found to be stable in the gap (though the crossing (0/−1) lies only 0.07 eV inside the conduction band).", "At a charge of 0, with one unpaired electron and 61% of the atoms' spin on two As, it has 2 As at 2.49 to 3.03 Å, 1 Al at 2.52 Å and 2 In at 2.53 to 2.77 Å, and one As atom has moved 1.2 Å away from it. At a charge of +1, it has 3 As at 2.53 to 2.62 Å and 3 In at 2.78 Å. At a charge of +2, with one unpaired electron and 53% of the atoms' spin on one As, it has 3 As at 2.53 to 2.58 Å and 3 In at 2.89 to 2.94 Å.", "At a charge of −1 it or the atoms near it can rearrange, but the best such structure that was found misses being stable by 0.07 eV where it comes nearest: it has 1 Al at 2.44 Å, 2 In at 2.51 to 2.70 Å and 1 As at 2.55 Å, and one As atom has moved 1.2 Å away from it.", "These energies put the crystal 13 meV per atom above its competing phases of other formulas, which is within the functional's error, so it is taken as level with them, which narrows the chemical potentials' range or fixes them.", "At a charge of +1 the defect can capture an electron from the conduction-band bottom, which frees 0.67 eV. The atoms then move, by 17.5 amu^½ Å in mass-weighted distance, and give 1.25 eV to phonons, which is more than that, so it gives off no light. Of that relaxation, 0.03 eV is the correction for the cell's size, mostly for the ions' polarisation beyond it. The motion and its forces are only those within the cell. By the forces that set off that motion, the phonons' mean energy is 9 meV, and so the Huang–Rhys factor is 136. The two states' parabolas cross 0.07 eV up, which is the classical barrier to capture without light. Any error in HSE06's gap passes into these energies. Stiff modes rule the phonons' mean energy, so the Huang–Rhys factor is a lower bound. In our tests in GaN, this method's emission peaks were 0.15 to 0.9 eV too low.", "That near the valence-band top, and at so high a charge, (+2/+1) may not lie in the gap at all, given the error of the correction for the cell's size.", "With the Fermi level at the valence-band top, the formation energy is 7.38 eV at a charge of −3. By these runs that charge is never stable, and in a larger cell the defect may not keep it.", "At a charge of +3, where it isn't stable, the last carriers may be the band's own, which only so small a cell holds near the defect. The level (+2/+1) lies inside r²SCAN's own valence band, and would leave the gap if it moved with that edge to HSE06's. Each charge's spin was chosen at a k-point that splits degenerate levels, and in PBEsol unless another came close there, so a higher one may be the true one. Only its likeliest places were calculated, so a lower one may have been missed. Only the nearest neighbours are listed, so longer bonds may be left out.", "The remaining notes are on the crystal's structure and ground state.", "At its size, the gap in r²SCAN+rVV10 is typically 20 to 40% too narrow, by our tests, and can be under half the real one."], "on_the_method": {"known_error": "This sort of defect wasn't checked systematically, but donors' levels deeper than 0.1 eV were 0.4 eV from measured ones on average, and anion vacancies' 0.6 eV; formation energies were 0.5 eV off for Schottky and Frenkel pairs, nearly all in halides, and a like calculation of neutral oxygen vacancies was 0.8 eV off."}}, "run_times": {"this_property": ["Our DFT code, r²SCAN single point, 2 runs (6 atoms): 9 s (243 k-points) and 10 s (64 k-points) on 4 vCPUs (AMD EPYC).", "Our DFT code, r²SCAN single point with band energies, 2 runs (6 atoms, 144 k-points): 7 s (bands at 3 k-points) and 16 s (bands at 87 k-points) on 4 vCPUs (AMD EPYC).", "Our DFT code, HSE06 single point (6 atoms, 147 k-points): 22 s on 16 vCPUs (AMD EPYC 9R45).", "Our DFT code, r²SCAN single point with band energies (6 atoms, 147 k-points, bands at 4 k-points): 6 s on 4 vCPUs (AMD EPYC 9R45).", "Our DFT code, r²SCAN DFPT Γ-point phonons, permittivity and Born charges with their ground state (6 atoms, 144 k-points, 576-point k-mesh for the density and further k-points of its own for the field's response): 3.1 min on 4 vCPUs (Intel Xeon 6975P-C).", "pydefect, finite-size charge corrections, 29 runs: 2 to 4 s each on 4 vCPUs (AMD EPYC), summing to 86 s.", "Its runs, timed or not, include those on the perfect crystal, and any on an element, but not those behind its hull of competing phases."]}}